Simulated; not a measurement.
{"formula": "MgHfN2", "space_group": "I4_1/amd", "property": "phonon spectrum", "method": {"name": "harmonic phonons by finite displacements in r²SCAN", "program": "The DFT code for the forces and phonopy 4.13 for the interpolation, with our own scripts for the force constants and sums", "known_error": "In our tests of r²SCAN on insulators without moments, the highest optical frequency at Γ, without any longitudinal shift, was typically 1.3% from the measured one (91 crystals) and the entropy at 298 K 1.2% (62), with nine in ten within about 6 and 4%, but one soft polar mode was 30% too low."}, "notes": ["The force constants are from frozen waves at 10 distinct wavevectors, on a superlattice that is at least 12 Å across.", "The LO–TO splitting is from Born charges and ε∞ found by perturbation theory with r²SCAN.", "The optical frequencies at Γ are without the shift of the longitudinal modes.", "The sums over the modes are given whether or not the crystal survives to each temperature, and leave out anharmonicity and thermal expansion.", "An instability between the calculated wavevectors could be missed, as could a weak one to a uniform strain.", "The Debye temperature is that of a Debye spectrum with the same mean frequency, and can lie far from the usual one, which rests on the sound waves.", "The dispersion's lines are in the reciprocal axes of the conventional cell, and run from Γ up to the wave that doubles the primitive cell. A point with * is interpolated, which is least sure for the lowest branches, and can make a real mode imaginary. At ζ = 0 the longitudinal modes have their shift for that direction.", "Wavevectors q are in the reciprocal axes of the conventional cell.", "The values leave out spin–orbit coupling.", "The remaining notes are on the crystal's structure and ground state.", "The gap in r²SCAN is typically 20 to 30% too narrow, by our tests."], "values": {"has_imaginary_modes": false, "highest_frequency_cm-1": 743, "optical_frequencies_at_gamma_cm-1": [133, 133, 202, 208, 218, 218, 257, 315, 328, 328, 379, 379, 420, 420, 533, 533, 539, 547, 547, 553, 576], "highest_longitudinal_frequency_at_gamma_cm-1": 722, "frequencies_at_zone_boundary_cm-1": {"q = (0, 0, 1)": [83, 83, 127, 127, 166, 166, 214, 214, 278, 278, 310, 310, 401, 401, 412, 412, 444, 444, 460, 460, 588, 588, 640, 640], "q = (1/2, 0, 1/2)": [89, 95, 131, 140, 179, 189, 246, 256, 300, 338, 342, 344, 366, 409, 425, 452, 477, 500, 500, 535, 540, 578, 686, 730], "q = (1/2, 1/2, 0)": [91, 91, 156, 156, 183, 183, 226, 226, 357, 357, 361, 361, 387, 387, 459, 459, 479, 479, 539, 539, 582, 582, 738, 738]}, "dispersion_cm-1": {"(ζ, 0, 0)": {"ζ = 0": [0, 0, 0, 133, 133, 202, 208, 218, 257, 289, 315, 328, 328, 379, 420, 420, 516, 533, 539, 547, 547, 553, 576, 722], "ζ = 1/4*": [74, 75, 114, 137, 145, 192, 218, 250, 250, 319, 319, 337, 362, 386, 439, 454, 487, 489, 520, 539, 558, 576, 632, 740], "ζ = 1/2": [95, 101, 127, 140, 162, 209, 235, 242, 290, 332, 342, 346, 397, 404, 439, 444, 473, 481, 510, 525, 538, 585, 687, 729], "ζ = 3/4*": [91, 97, 118, 138, 169, 189, 223, 229, 292, 306, 327, 338, 405, 417, 429, 431, 439, 445, 484, 500, 579, 586, 663, 681], "ζ = 1": [83, 83, 127, 127, 166, 166, 214, 214, 278, 278, 310, 310, 401, 401, 412, 412, 444, 444, 460, 460, 588, 588, 640, 640]}, "(ζ, ζ, 0)": {"ζ = 0": [0, 0, 0, 133, 133, 202, 208, 218, 257, 289, 315, 328, 328, 379, 420, 420, 516, 533, 539, 547, 547, 553, 576, 722], "ζ = 1/8*": [48, 57, 95, 131, 145, 185, 212, 251, 271, 289, 313, 335, 351, 386, 420, 451, 494, 503, 528, 547, 567, 571, 607, 727], "ζ = 1/4": [73, 86, 141, 152, 161, 181, 219, 244, 301, 330, 332, 346, 390, 397, 411, 464, 484, 514, 517, 546, 558, 586, 671, 736], "ζ = 3/8*": [85, 91, 160, 160, 166, 185, 224, 233, 333, 356, 358, 368, 388, 390, 436, 456, 469, 507, 541, 542, 558, 592, 717, 741], "ζ = 1/2": [91, 91, 156, 156, 183, 183, 226, 226, 357, 357, 361, 361, 387, 387, 459, 459, 479, 479, 539, 539, 582, 582, 738, 738]}, "(0, 0, ζ)": {"ζ = 0": [0, 0, 0, 133, 133, 202, 218, 218, 230, 257, 328, 328, 379, 379, 420, 420, 533, 533, 539, 547, 547, 553, 576, 655], "ζ = 1/4*": [39, 39, 52, 132, 132, 199, 226, 228, 228, 257, 325, 325, 381, 381, 419, 419, 514, 514, 518, 544, 561, 561, 590, 655], "ζ = 1/2": [66, 66, 100, 129, 129, 191, 216, 251, 251, 252, 318, 318, 386, 386, 415, 415, 484, 487, 487, 519, 576, 576, 611, 653], "ζ = 3/4*": [79, 79, 128, 128, 141, 179, 206, 237, 272, 272, 311, 311, 394, 394, 412, 412, 459, 459, 459, 486, 585, 585, 628, 648], "ζ = 1": [83, 83, 127, 127, 166, 166, 214, 214, 278, 278, 310, 310, 401, 401, 412, 412, 444, 444, 460, 460, 588, 588, 640, 640]}}, "density_of_states": {"bin_width_cm-1": 40, "percent_of_modes": [0, 2, 7, 9, 7, 6, 3, 4, 10, 8, 7, 7, 8, 6, 7, 1, 2, 3, 3]}, "mean_frequency_cm-1": 367, "mean_frequency_by_element_cm-1": {"Mg": 303, "Hf": 153, "N": 505}, "debye_temperature_of_the_mean_frequency_K": 703, "widest_gap_cm-1": 0, "zero_point_energy_meV_per_atom": 68.2, "vibrational_free_energy_meV_per_atom": {"50 K": 68, "100 K": 67, "200 K": 59, "298 K": 44, "600 K": -38, "1000 K": -202}, "vibrational_entropy_J_per_K_mol_atoms": {"50 K": 1.0, "100 K": 4.0, "200 K": 11.4, "298 K": 18.1, "600 K": 33.0, "1000 K": 45.2}, "isochoric_heat_capacity_J_per_K_mol_atoms": {"50 K": 2.4, "100 K": 6.9, "200 K": 14.6, "298 K": 18.9, "600 K": 23.1, "1000 K": 24.2}, "isochoric_specific_heat_at_298_K_J_per_g_K": 0.327, "mean_on_site_force_constant_N_per_m": {"Mg": 142, "Hf": 310, "N": 222}, "rms_displacement_along_one_axis_at_298_K_Å": {"Mg": 0.072, "Hf": 0.055, "N": 0.061}, "rms_displacement_along_one_axis_at_0_K_Å": {"Mg": 0.05, "Hf": 0.027, "N": 0.051}, "rms_displacement_by_axis_at_298_K_Å": {"Mg": {"c": 0.087, "perpendicular to c": 0.063}, "Hf": {"c": 0.053, "perpendicular to c": 0.055}, "N": {"c": 0.062, "perpendicular to c": 0.06}}}, "structure": {"origin_choice": 2, "cell": {"a": 4.418, "c": 9.142}, "sites": [["Mg", "4a", 0, 0.75, 0.125], ["Hf", "4b", 0, 0.25, 0.375], ["N", "8e", 0, 0.25, 0.1353]], "relaxed_in": "r²SCAN", "starting_structure": "a calculated one from the Open Quantum Materials Database"}, "ground_state": {"method": "r²SCAN", "program": "dft", "energy_above_hull_meV_per_atom": 0, "magnetic_order": "none"}, "notes_on_the_results": {"notes": ["The zone's boundary is listed only where a wave doubles the cell. The softest mode there has 98% of its kinetic energy on Hf, and moves the atoms mostly perpendicular to c. Hf moves furthest.", "The spectrum has no gap wider than 6 cm⁻¹."]}, "run_times": {"this_property": ["r²SCAN single point, 7 runs (8 atoms, 256 k-points): 7 to 29 s each on 4 vCPUs (AMD EPYC), summing to 2.6 min.", "r²SCAN single point, 35 runs: from 13 s (16 atoms, 128 k-points) to 65 s (32 atoms, 64 k-points) on 16 vCPUs, summing to 15 min.", "r²SCAN DFPT permittivity and Born charges with their ground state (8 atoms, 245 k-points, further k-points of its own for the field's response): 18 s on 16 vCPUs (Intel Xeon).", "phonopy, phonon spectrum and thermal properties from given force constants (8 atoms): 2 s on 4 vCPUs (AMD EPYC).", "phonopy, phonon density of states from given force constants (8 atoms): 1 s on 4 vCPUs (AMD EPYC).", "phonopy, phonon dispersion from given force constants (8 atoms): 2 s on 4 vCPUs (AMD EPYC).", "Together these used 4.2 vCPU-hours."]}}